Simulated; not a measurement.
{"material": "amorphous W₅₈Ni₂₈Si₁₄", "nominal_atomic_percent": {"Ni": 28.0, "Si": 14.0, "W": 58.0}, "how_its_cells_were_made": "The learned potential PET-MAD-S 1.6 cooled 6 melts of about 100 atoms (starting temperature 2800 to 3100 K) at 31 to 34 K/ps, with its pressure corrected to DFT's, to 45% of their starting temperature, and then to 300 K in a few ps. VASP, in r²SCAN at one k-point, without spin, then relaxed each glass's atoms and volume at 0 K. So fast a quench leaves more disorder than a real glass has, and the composition may really crystallise or unmix.", "cells": 6, "density": {"method": "The volume that VASP's r²SCAN gave after the learned potential's quench.", "known_error": "Against 31 measured amorphous metals it was 3% high on average, and its root-mean-square error in a change was 9%.", "g_per_cm3": 15.0}, "resistivity": {"method": "Calculated by the Kubo–Greenwood formula, in r²SCAN without spin, by our plane-wave PAW DFT code, at 500 eV on a shifted 3×3×3 mesh. The formula's delta function is broadened to a half-width of 0.1 eV at 1/e of its height. The cells' conductivities are averaged over the axes and then over the cells. The structure is VASP's relaxed one, with no thermal motion, so the temperature enters only by the Fermi function. Spin–orbit coupling, localisation beyond the cell, and a real sample's impurities, voids and surfaces are left out.", "known_error": "It narrowly missed our bar on 93 measured amorphous metals with under 40% of Mn, Fe and Co. It was about 10% low on average, and the root-mean-square error of the logarithm was 26% (32% among films), against 53% for one constant. By a split made afterwards, the 71 that are based on transition metals give 21% against 28%, with 83% of clearly different pairs in the right order, where our bar is 85%. All ten that measure over 300 µΩ cm came out at 0.4 to 0.7 of that. Only one of the 93 held nitrogen, and none was a boride or phosphide of an early transition metal.", "numerical_tests": "In tests on other cells, a 4×4×4 mesh moved seven resistivities by −2 to +7%. In PBEsol, 200 atoms moved three glasses' by about 1%, and raised a better conductor's by 19%. Our own sum on VASP's matrix elements agreed within 3% in three cells, in r²SCAN and PBEsol.", "cautions": ["Some of these results are doubtful; see the notes after them."], "at_300_k_microohm_cm": 166.0, "its_standard_error_over_the_cells": 3.0, "by_cell_microohm_cm": {"1": 161.0, "2": 168.0, "3": 163.0, "4": 165.0, "5": 179.0, "6": 161.0}, "at_other_broadenings_microohm_cm": {"0.05 eV": 169.0, "0.2 eV": 163.0, "0.4 eV": 156.0}, "notes_on_the_results": {"cautions": ["In cells 2 and 5, the program found no broadening at which the conductivity is level at 300 K.", "Among the checked alloys that were calculated at 100 to 200 µΩ cm, one constant did as well as this method (22%), so a small difference from another such alloy may not be real."]}}, "thermal_conductivity": {"method": "The electrons' part is from the same Kubo–Greenwood sums, in r²SCAN without spin, by our plane-wave PAW DFT code. The vibrations' part is by the harmonic theory of Allen and Feldman, in r²SCAN without spin, by our plane-wave PAW DFT code. That relaxed the atoms of cells 1 and 2 again, and found the force constants by perturbation theory, at 500 eV and Γ with the levels smeared by 0.2 eV. They were interpolated to 4×4×4 wavevectors, and the theory's delta function was given a standard deviation of 0.52 to 0.53 meV. The structure is frozen at every temperature. Anharmonicity and the long free paths of sound waves are left out.", "known_error": "It failed our check on 17 totals from laboratories, with a root-mean-square error of the logarithm of 44%, against 42% for a guess from one resistivity for all. Without one paper's three Fe–Sn films, whose values are indirect, those are 27 and 39%. By a split made afterwards, the seven non-magnetic ones, all bulk glasses of Zr or Pd, give 9 and 15%, but are too few to judge by. The electrons' part has the resistivity's error. In five non-magnetic glasses the vibrations' part was 0.4 to 0.8 of what the measured total leaves after the Wiedemann–Franz law. Only room temperature was compared.", "cautions": ["Some of these results are doubtful; see the notes after them."], "total_at_300_k_w_per_m_k": 5.02, "electrons_part_at_300_k_w_per_m_k": 4.5, "their_lorenz_number_v2_per_k2": 2.49e-08, "vibrations_part_at_300_k_w_per_m_k": 0.52, "total_by_temperature_w_per_m_k": {"100 K": 1.89, "150 K": 2.7, "200 K": 3.48, "250 K": 4.25, "300 K": 5.02, "400 K": 6.56, "500 K": 8.12, "600 K": 9.68}, "notes_on_the_results": {"cautions": ["In cell 2, some interpolated modes away from Γ are imaginary, and are left out."]}}, "thermopower": {"method": "The same Kubo–Greenwood sums, in r²SCAN without spin, by our plane-wave PAW DFT code.", "known_error": "It isn't converged in the mesh or the broadening, and halving or doubling that flipped its sign in about a third of 270 alloys. In three papers' nine glasses, eight of them based on Ca or Ga, its sign was right, and its root-mean-square error was 4 µV/K, against 6 for guessing zero. It didn't follow their changes with composition.", "at_300_k_microvolt_per_k": 0.8, "its_standard_error_over_the_cells": 2.0, "at_other_broadenings_microvolt_per_k": {"0.05 eV": -0.1, "0.2 eV": 1.4}}, "density_of_states": {"method": "Our sums over the same levels, in r²SCAN without spin, by our plane-wave PAW DFT code, each broadened by exp(−x²/s²) with s = 0.15 eV, and counting both spins.", "known_error": "It wasn't checked against measurements. A measured Sommerfeld coefficient is larger than the bare one, by the electrons' coupling to vibrations and spins.", "at_the_fermi_level_per_ev_and_atom": 0.64, "bare_sommerfeld_coefficient_mj_per_k2_and_mole_of_atoms": 1.5, "by_depth_below_the_fermi_level_per_ev_and_atom": {"0.5 eV": 0.8, "1 eV": 1.0, "1.5 eV": 1.16, "2 eV": 1.3, "2.5 eV": 1.39, "3 eV": 1.49, "3.5 eV": 1.35, "4 eV": 1.01, "4.5 eV": 0.77, "5 eV": 0.66, "5.5 eV": 0.59, "6 eV": 0.41, "6.5 eV": 0.31, "7 eV": 0.25, "7.5 eV": 0.17, "8 eV": 0.09}}, "thermodynamics": {"method": "Our harmonic sums over the modes of cells 1 and 2, in r²SCAN without spin, by our plane-wave PAW DFT code, at constant volume and with no part for electrons or spins.", "known_error": "They weren't checked against measurements. They leave out anharmonicity, expansion, the glass transition and the configurational entropy.", "heat_capacity_j_per_g_k": {"100 K": 0.119, "150 K": 0.151, "200 K": 0.167, "250 K": 0.176, "300 K": 0.182, "400 K": 0.188, "500 K": 0.191, "600 K": 0.192}, "vibrational_entropy_at_300_k_j_per_k_and_mole_of_atoms": 33.2, "zero_point_energy_mev_per_atom": 33.8}, "run_times": ["r²SCAN ground state and Kubo–Greenwood sums in our DFT code, 6 runs (100 atoms): 215 to 258 s each on 16 vCPUs (AMD EPYC).", "r²SCAN relaxation, perturbation theory and Allen–Feldman sums in our DFT code, 2 runs (100 atoms): 797 to 854 s each on 16 vCPUs (AMD EPYC)."]}